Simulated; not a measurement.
{"formula": "Li2FeV(PO4)2(OH)2", "space_group": "P-1", "property": "effective masses", "method": {"name": "r²SCAN+U without spin–orbit coupling or phonons, as the bare bands' conductivity masses, averaged over each edge's carriers at 300 K", "program": "The DFT code and BoltzTraP2 26.3.1"}, "notes": ["A carrier's mass is the harmonic mean over directions.", "The distance to the next band is the least at one k-point, among the states within 0.1 eV of the edge.", "The moments are held in their order, which a real crystal may have lost at 300 K. Another order, even of nearly the same energy, can halve or double a heavy mass.", "Values are capped at 50 mₑ. A heavier mass is only rough, and the interpolation's noise can make it far too light.", "These masses can depend strongly on the U, and with the same U two codes differed by a quarter in one of our tests. Real carriers in such a crystal may hop as small polarons, which are left out.", "The remaining notes are on the crystal's structure and ground state.", "In our tests on oxides, the gap in r²SCAN with a U missed measured ones by 0.5 eV on average, and was about as often too wide as too narrow.", "r²SCAN+U can choose the wrong magnetic order, or give one to a crystal that really has none."], "caution": "Some of these results are doubtful; see the notes after them.", "values": {"electron_mass_mₑ": 17, "electron_masses_by_direction_mₑ": {"at 8° from c": 7.0, "at 17° from the normal to the bc plane": 29, "normal to the ac plane": "over 50"}, "electron_density_of_states_mass_mₑ": 14, "effective_density_of_conduction_states_at_300_K_per_cm3": 1.4e+21, "distance_to_the_next_conduction_band_of_its_spin_eV": 0.01, "hole_mass_mₑ": 6.6, "hole_masses_by_direction_mₑ": {"at 4° from c": 3.6, "at 14° from the normal to the bc plane": 5.7, "normal to the ac plane": "over 50"}, "hole_density_of_states_mass_mₑ": 7.5, "effective_density_of_valence_states_at_300_K_per_cm3": 5.1e+20, "distance_to_the_next_valence_band_of_its_spin_eV": 0.01}, "structure": {"cell": {"a": 5.112, "b": 5.352, "c": 7.305, "alpha": 106.5, "beta": 108.92, "gamma": 97.6}, "sites": [["Li", "2i", 0.2533, 0.6058, 0.6732], ["Fe", "1a", 0, 0, 0], ["V", "1b", 0, 0, 0.5], ["H", "2i", 0.3598, 0.0628, 0.8443], ["P", "2i", 0.3244, 0.6365, 0.2694], ["O", "2i", 0.1142, 0.659, 0.383], ["O", "2i", 0.1627, 0.9537, 0.7768], ["O", "2i", 0.2675, 0.787, 0.1166], ["O", "2i", 0.3113, 0.3398, 0.1644], ["O", "2i", 0.3686, 0.2486, 0.5688]], "relaxed_in": "r²SCAN+U (U = 2.5 eV on Fe and 1 eV on V)", "starting_structure": "a calculated one from the Alexandria database"}, "ground_state": {"method": "r²SCAN+U", "program": "dft", "energy_above_hull_meV_per_atom": 1, "magnetic_order": "antiferromagnetic"}, "notes_on_the_results": {"notes": ["Electrons: 7.02 mₑ at 8° from c, 28.6 at 17° from the normal to the bc plane and 720 normal to the ac plane, with a harmonic mean of 16.8. Their density-of-states mass, with all bands and valleys, is 14.3 mₑ. At the edge's own wavevector, the next band of its spin lies 0.02 eV higher. Among the states within 0.1 eV of the edge, that vertical distance falls to about 0.01 eV.", "Holes: 3.63 mₑ at 4° from c, 5.65 at 14° from the normal to the bc plane and 520 normal to the ac plane, with a harmonic mean of 6.61. Their density-of-states mass, with all bands and valleys, is 7.46 mₑ. At the edge's own wavevector, the next band of its spin lies 0.23 eV lower. Among the states within 0.1 eV of the edge, that vertical distance falls to about 0.01 eV.", "The gap of these bands, 1.50 eV, is well under HSE06's, 2.65, but HSE06 can overstate the gaps of such compounds, so either may be the nearer.", "The magnetic cell is twice as large as the crystal's primitive cell. That folds the bands, so the next band can be the same one, brought from another wavevector."], "on_the_method": {"known_error": "We have no test on magnets or on bands as narrow as its electrons' and holes', whose masses depend strongly on the functional and the U, and whose real carriers often hop as small polarons."}}, "run_times": {"this_property": ["r²SCAN+U single point with band energies, 4 runs (36 atoms, 135 k-points, spin-polarised): from 39 s (bands at 86 k-points) to 83 s (bands at 306 k-points) on 16 vCPUs, summing to 4.0 min.", "BoltzTraP2, band interpolation and Boltzmann transport (36 atoms, 12 bands, 352 irreducible k-points): 4 s on 4 vCPUs (AMD EPYC).", "Together these used 64 vCPU-minutes."]}}